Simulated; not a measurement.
{"material": "amorphous Mg₀.₈Si₀.₂O₁.₂ on monolayer MoSe₂", "family": "amorphous insulators on monolayer channels", "design": {"channel": "MoSe2", "host": "Mg", "guest": "Si", "share": 0.2, "nitrogen": 0}, "what": "one periodic stack of amorphous Mg₀.₈Si₀.₂O₁.₂ and monolayer MoSe₂, with two interfaces", "formula": "Mg56Mo12H8O88Se24Si14", "method": "A stack is periodic, with one perfect trigonal prismatic sheet of 12 formula units between the two faces of a film of the insulator. The film was melted and quenched alone by the learned potential PET-MAD, with every mass set to 25 u, and four hydrogens on each face, which extra anions balance (two H₂O in an oxide). Restraints kept it within 21 Å, the anions apart, and each hydrogen on an anion near its face. That potential, with D3's dispersion, laid the sheet on the film and set the stack's height. Then r²SCAN+rVV10 relaxed its atoms for up to about eight steps at Γ, and r²SCAN at one other k-point lined up the sheet and the film's middle by the potentials at their atoms. The insulator's edges are medians over 6 cells of the glass alone, which PET-MAD quenched and r²SCAN relaxed. They are from PBE0 with 1/ε∞ of exact exchange, in one snapshot of PET-MAD's zero-point and 300 K vibrations. The sheet is cut from the 2H crystal, as r²SCAN+rVV10 relaxes that. Its edges are the free sheet's in HSE06, each moved as spin–orbit coupling moves r²SCAN's. The code is our DFT code, but for the crystal, the spin–orbit shifts and the glass's ε∞, which are VASP's.", "check_against_measurements": {"summary": "This method failed its check, against 20 barriers for holes by photoemission on MoS₂ and WS₂ of one or more layers. A change of insulator was 1.31 eV off (root mean square), where 0.5 was allowed and predicting no change gives 1.28. The values were 1.0 eV off, and the worst, one each of TiO₂ and ZnO, 2.5 eV. Three changes of channel on silica were 0.95 eV off, against 0.57. Six conduction edges by internal photoemission were from 0.4 eV too low to 1.4 eV too high. These figures are from before hydrogen was tethered to the anions in the melt. The channel's gap, which the barrier for electrons subtracts, is unchecked, as are the density, the permittivity and the bonds.", "properties": {}}, "caveats": ["The barriers rest on the dipoles of the film's faces, which the potential and the assumed amount of hydrogen set, and the standard errors leave that out. The potential feels no long-range field, and nothing keeps a film unpolarised. So a stack's barriers are for the film's middle, between faces whose own can differ by 2 eV. An insulator that is grown on a sheet may meet it quite differently, and its screening of the sheet's gap isn't included.", "A stack has a gap if r²SCAN gives it over 0.3 eV at its one k-point. The others are averaged in, and the mean is unsound if they are the majority.", "By our own rule, a cell is partly crystallised if its cations' strongest Bragg peak is over half a perfect crystal's. Glassy ones have 0.15 to 0.4 of it, and some lie between.", "The hybrid's gaps of these glasses can miss those of real films by about 2 eV either way. Silica's is 9.9 eV against a measured 8.9 (Afanas'ev and Stesmans, 2000).", "The quick quench leaves defects in some films, such as molecules of water, or silicon with under four anions."], "this_stack": {"electron_barrier_ev": 2.827, "hole_barrier_ev": 1.988, "r2scan_gap_at_one_k_point_ev": 1.413}, "mean_of_all_stacks": {"electron_barrier_ev": 2.784, "hole_barrier_ev": 2.032, "percent_with_a_gap": 100.0}, "partly_crystallised": false, "strongest_bragg_peak_of_the_cations": 0.299, "closest_pair_across_without_hydrogen": {"atoms": "Se–O", "angstrom": 3.03}, "hydrogens_on_no_anion": 0, "oxygens_with_two_or_more_hydrogens": 1, "silicons_with_under_four_anions": 0, "quench_ps": 15.0, "structure_from_learned_potential": {"lattice_angstrom": [[11.46, 0.0, 0.0], [-5.73, 9.924, 0.0], [0.0, 0.0, 26.22]], "sites_fractional": [["Mo", 0.1605, 0.6651, 0.0661], ["Se", 0.8257, 0.3314, 0.0047], ["Se", 0.8268, 0.3312, 0.1304], ["Mo", 0.3273, 0.9993, 0.0665], ["Se", 0.9914, 0.6634, 0.0038], ["Se", 0.995, 0.6659, 0.1297], ["Mo", 0.1601, 0.1649, 0.0658], ["Se", 0.8272, 0.8316, 0.0024], ["Se", 0.8294, 0.834, 0.1274], ["Mo", 0.3235, 0.4954, 0.0646], ["Se", 0.994, 0.166, 0.0026], ["Se", 0.9929, 0.1646, 0.1289], ["Mo", 0.4943, 0.834, 0.0651], ["Se", 0.158, 0.498, 0.0022], ["Se", 0.1599, 0.4983, 0.129], ["Mo", 0.4933, 0.3322, 0.0665], ["Se", 0.1611, 0.9985, 0.0027], ["Se", 0.1603, 0.999, 0.1292], ["Mo", 0.6602, 0.6649, 0.0654], ["Se", 0.327, 0.3301, 0.0023], ["Se", 0.3254, 0.3318, 0.129], ["Mo", 0.8267, 0.9993, 0.0653], ["Se", 0.4932, 0.6648, 0.0021], ["Se", 0.4873, 0.6633, 0.1258], ["Mo", 0.6599, 0.1642, 0.0668], ["Se", 0.3275, 0.8337, 0.0033], ["Se", 0.3277, 0.8322, 0.129], ["Mo", 0.8263, 0.4981, 0.0674], ["Se", 0.4942, 0.1657, 0.0036], ["Se", 0.4939, 0.1659, 0.1298], ["Mo", 0.995, 0.8325, 0.0658], ["Se", 0.6606, 0.4978, 0.0033], ["Se", 0.6595, 0.499, 0.1297], ["Mo", 0.9935, 0.3317, 0.0664], ["Se", 0.6607, 0.0, 0.0022], ["Se", 0.6603, 0.9974, 0.1292], ["O", 0.7276, 0.486, 0.6291], ["Mg", 0.3604, 0.6682, 0.799], ["O", 0.3749, 0.2049, 0.3789], ["Mg", 0.5556, 0.2762, 0.4877], ["Mg", 0.3424, 0.138, 0.5701], ["Mg", 0.3505, 0.6704, 0.5817], ["O", 0.0166, 0.9912, 0.6611], ["Mg", 0.8285, 0.5788, 0.7835], ["O", 0.143, 0.0542, 0.5743], ["Mg", 0.8318, 0.3336, 0.5127], ["O", 0.3508, 0.0068, 0.6216], ["Mg", 0.3176, 0.0717, 0.4319], ["O", 0.9895, 0.2265, 0.8433], ["O", 0.7762, 0.1558, 0.3159], ["Si", 0.8407, 0.8884, 0.4205], ["O", 0.8457, 0.0786, 0.6905], ["Mg", 0.1517, 0.3531, 0.8012], ["O", 0.5033, 0.9371, 0.4665], ["O", 0.203, 0.9573, 0.3062], ["Mg", 0.5909, 0.6724, 0.3725], ["O", 0.8819, 0.5737, 0.4329], ["O", 0.0007, 0.6943, 0.8172], ["O", 0.8589, 0.7049, 0.2674], ["O", 0.5329, 0.0724, 0.7565], ["Si", 0.4582, 0.9545, 0.6198], ["O", 0.742, 0.0772, 0.8026], ["O", 0.3795, 0.5832, 0.7383], ["Mg", 0.9598, 0.5996, 0.2798], ["O", 0.2478, 0.8895, 0.4002], ["Mg", 0.6873, 0.0586, 0.7261], ["Si", 0.1957, 0.2507, 0.4847], ["O", 0.5469, 0.1732, 0.2913], ["O", 0.6862, 0.7353, 0.6535], ["Mg", 0.8277, 0.2632, 0.8265], ["O", 0.7641, 0.1402, 0.5018], ["O", 0.6489, 0.6091, 0.769], ["O", 0.8324, 0.4206, 0.266], ["O", 0.4454, 0.4875, 0.3659], ["Mg", 0.0757, 0.7178, 0.4394], ["O", 0.4796, 0.729, 0.4052], ["O", 0.2044, 0.5264, 0.3681], ["Mg", 0.4164, 0.8573, 0.3982], ["Mg", 0.707, 0.7615, 0.5798], ["Mg", 0.0057, 0.7405, 0.5617], ["Si", 0.0284, 0.6968, 0.6884], ["O", 0.2919, 0.2638, 0.2917], ["Mg", 0.0273, 0.5655, 0.8573], ["O", 0.0451, 0.4281, 0.4882], ["O", 0.3062, 0.3286, 0.8018], ["Si", 0.1969, 0.8382, 0.3415], ["O", 0.7205, 0.7298, 0.4278], ["O", 0.0955, 0.5383, 0.2824], ["Mg", 0.4105, 0.4634, 0.2936], ["Mg", 0.6978, 0.5839, 0.6843], ["Mg", 0.7475, 0.6004, 0.4706], ["O", 0.4098, 0.2758, 0.6238], ["Mg", 0.0259, 0.8718, 0.7825], ["O", 0.522, 0.364, 0.716], ["Si", 0.9943, 0.9955, 0.6001], ["Mg", 0.0598, 0.3717, 0.4093], ["O", 0.6477, 0.3404, 0.551], ["Mg", 0.2335, 0.1442, 0.7835], ["O", 0.8777, 0.324, 0.5871], ["Mg", 0.6005, 0.995, 0.5343], ["Mg", 0.0169, 0.2756, 0.5627], ["O", 0.0579, 0.7608, 0.6315], ["O", 0.1692, 0.706, 0.899], ["O", 0.143, 0.828, 0.7207], ["Mg", 0.8796, 0.0773, 0.3485], ["O", 0.6176, 0.5705, 0.554], ["Mg", 0.9171, 0.3831, 0.721], ["Mg", 0.8065, 0.147, 0.6302], ["Si", 0.3801, 0.2608, 0.6847], ["Si", 0.1822, 0.5669, 0.5044], ["O", 0.2882, 0.768, 0.3269], ["Mg", 0.3336, 0.9597, 0.7549], ["O", 0.3847, 0.5724, 0.632], ["O", 0.6457, 0.7167, 0.2197], ["Mg", 0.0859, 0.9766, 0.5038], ["O", 0.7165, 0.3068, 0.4466], ["O", 0.1235, 0.8323, 0.5024], ["O", 0.9135, 0.3941, 0.3796], ["O", 0.9182, 0.9223, 0.4732], ["O", 0.9073, 0.8491, 0.573], ["O", 0.6686, 0.7463, 0.3079], ["O", 0.5573, 0.4407, 0.4632], ["O", 0.5541, 0.7551, 0.8247], ["Mg", 0.0466, 0.1725, 0.7043], ["O", 0.6551, 0.843, 0.7376], ["O", 0.8278, 0.8444, 0.8045], ["O", 0.0428, 0.0628, 0.7641], ["Mg", 0.3434, 0.5461, 0.4128], ["O", 0.3989, 0.0978, 0.5016], ["O", 0.0336, 0.5557, 0.6839], ["Si", 0.6101, 0.0771, 0.311], ["Mg", 0.8939, 0.0436, 0.8061], ["O", 0.4717, 0.8689, 0.6653], ["O", 0.1925, 0.1239, 0.456], ["O", 0.2162, 0.9812, 0.8099], ["O", 0.9265, 0.9232, 0.369], ["Mg", 0.5072, 0.7172, 0.6837], ["Mg", 0.5488, 0.9406, 0.808], ["O", 0.6682, 0.8639, 0.5296], ["O", 0.8807, 0.3954, 0.8812], ["O", 0.0474, 0.2351, 0.3603], ["Mg", 0.1824, 0.9564, 0.6613], ["O", 0.3032, 0.3118, 0.5331], ["Si", 0.8048, 0.4279, 0.4035], ["O", 0.6941, 0.4252, 0.3638], ["Mg", 0.9217, 0.3484, 0.3065], ["Mg", 0.4523, 0.4858, 0.5115], ["O", 0.4171, 0.8613, 0.5666], ["O", 0.0385, 0.7272, 0.3415], ["Mg", 0.2013, 0.8246, 0.841], ["O", 0.2208, 0.684, 0.4623], ["Mg", 0.3665, 0.1366, 0.3103], ["Mg", 0.9853, 0.8614, 0.3121], ["O", 0.8831, 0.6624, 0.7144], ["O", 0.3525, 0.831, 0.8039], ["O", 0.8426, 0.583, 0.5354], ["O", 0.0445, 0.1936, 0.5039], ["Mg", 0.6938, 0.2918, 0.6191], ["Mg", 0.5936, 0.8257, 0.4612], ["Si", 0.6694, 0.7599, 0.7869], ["O", 0.2373, 0.3633, 0.4395], ["O", 0.3613, 0.6062, 0.2833], ["O", 0.1854, 0.5274, 0.8347], ["Si", 0.233, 0.602, 0.314], ["O", 0.8003, 0.3892, 0.7778], ["O", 0.2669, 0.3083, 0.6885], ["O", 0.1254, 0.3711, 0.621], ["O", 0.8842, 0.9745, 0.2784], ["Mg", 0.3233, 0.8821, 0.5044], ["Mg", 0.8184, 0.8978, 0.6918], ["O", 0.5631, 0.9481, 0.275], ["O", 0.5531, 0.0347, 0.3699], ["O", 0.3108, 0.1129, 0.7118], ["O", 0.6115, 0.0816, 0.6036], ["O", 0.33, 0.5697, 0.5122], ["O", 0.9144, 0.079, 0.5873], ["Mg", 0.671, 0.0996, 0.4328], ["O", 0.7443, 0.2495, 0.6856], ["Mg", 0.6255, 0.2641, 0.7394], ["Mg", 0.5209, 0.3846, 0.3926], ["O", 0.0644, 0.3458, 0.7356], ["Mg", 0.5285, 0.7744, 0.2661], ["O", 0.1566, 0.6101, 0.5614], ["Mg", 0.6628, 0.3696, 0.2902], ["Mg", 0.4501, 0.465, 0.7628], ["Si", 0.7008, 0.6567, 0.2669], ["Mg", 0.2223, 0.2493, 0.3743], ["O", 0.7628, 0.9775, 0.4168], ["Mg", 0.302, 0.3771, 0.6105], ["Si", 0.706, 0.4981, 0.5692], ["Mg", 0.8532, 0.0324, 0.51], ["Mg", 0.0404, 0.4867, 0.6154], ["Mg", 0.231, 0.4651, 0.6909], ["O", 0.5939, 0.4971, 0.2714], ["H", 0.7948, 0.8934, 0.2871], ["H", 0.8727, 0.0026, 0.245], ["H", 0.6347, 0.681, 0.1855], ["H", 0.218, 0.2294, 0.2681], ["H", 0.2143, 0.5367, 0.8699], ["H", 0.8678, 0.3764, 0.9171], ["H", 0.1535, 0.7259, 0.9329], ["H", 0.0068, 0.2372, 0.8793]]}, "structure_after_r2scan": {"lattice_angstrom": [[11.46, 0.0, 0.0], [-5.73, 9.924, 0.0], [0.0, 0.0, 26.22]], "sites_fractional": [["Mo", 0.1387, 0.6976, 0.0662], ["Se", 0.8041, 0.3635, 0.004], ["Se", 0.8046, 0.3643, 0.1306], ["Mo", 0.3046, 0.0314, 0.0666], ["Se", 0.9712, 0.6975, 0.003], ["Se", 0.9722, 0.6981, 0.1296], ["Mo", 0.1379, 0.1976, 0.0662], ["Se", 0.8047, 0.8648, 0.0023], ["Se", 0.8068, 0.8668, 0.1283], ["Mo", 0.3033, 0.5302, 0.0659], ["Se", 0.9718, 0.1989, 0.0028], ["Se", 0.9708, 0.197, 0.1298], ["Mo", 0.4717, 0.8659, 0.0658], ["Se", 0.1368, 0.5297, 0.0029], ["Se", 0.1382, 0.5313, 0.1301], ["Mo", 0.4702, 0.3632, 0.0658], ["Se", 0.1387, 0.0316, 0.0026], ["Se", 0.1375, 0.0309, 0.1298], ["Mo", 0.6381, 0.6981, 0.0657], ["Se", 0.304, 0.3638, 0.0025], ["Se", 0.3045, 0.3645, 0.1296], ["Mo", 0.8044, 0.0318, 0.0656], ["Se", 0.4706, 0.6979, 0.0024], ["Se", 0.4687, 0.6982, 0.1283], ["Mo", 0.6376, 0.1975, 0.0667], ["Se", 0.3054, 0.8659, 0.0031], ["Se", 0.3051, 0.8647, 0.1298], ["Mo", 0.8055, 0.5307, 0.0663], ["Se", 0.4711, 0.197, 0.0028], ["Se", 0.4708, 0.1977, 0.1301], ["Mo", 0.9721, 0.865, 0.0657], ["Se", 0.6381, 0.5306, 0.0026], ["Se", 0.6378, 0.5281, 0.1281], ["Mo", 0.9712, 0.3645, 0.067], ["Se", 0.638, 0.0323, 0.0025], ["Se", 0.6383, 0.0311, 0.1299], ["O", 0.7363, 0.4816, 0.6288], ["Mg", 0.3686, 0.6627, 0.8009], ["O", 0.3776, 0.195, 0.3785], ["Mg", 0.563, 0.2683, 0.4875], ["Mg", 0.3507, 0.1346, 0.5706], ["Mg", 0.358, 0.6622, 0.5798], ["O", 0.0221, 0.9827, 0.6622], ["Mg", 0.8321, 0.5731, 0.7836], ["O", 0.1496, 0.0477, 0.5754], ["Mg", 0.8456, 0.3241, 0.5102], ["O", 0.362, 0.0036, 0.6229], ["Mg", 0.3203, 0.0626, 0.4319], ["O", 0.9954, 0.22, 0.8442], ["O", 0.778, 0.1456, 0.3148], ["Si", 0.8472, 0.8825, 0.4195], ["O", 0.8496, 0.0707, 0.6917], ["Mg", 0.158, 0.3466, 0.8027], ["O", 0.5067, 0.9288, 0.4663], ["O", 0.206, 0.9486, 0.3042], ["Mg", 0.5969, 0.664, 0.3725], ["O", 0.889, 0.5668, 0.4314], ["O", 0.0046, 0.6876, 0.8178], ["O", 0.8601, 0.6962, 0.2648], ["O", 0.538, 0.0667, 0.7585], ["Si", 0.4717, 0.954, 0.6208], ["O", 0.7464, 0.0692, 0.8039], ["O", 0.3872, 0.578, 0.74], ["Mg", 0.9608, 0.588, 0.2797], ["O", 0.2472, 0.8803, 0.3987], ["Mg", 0.6806, 0.0391, 0.7241], ["Si", 0.2, 0.2442, 0.4846], ["O", 0.5498, 0.1641, 0.2902], ["O", 0.6928, 0.7298, 0.6539], ["Mg", 0.8324, 0.2551, 0.8261], ["O", 0.7688, 0.1305, 0.4995], ["O", 0.6556, 0.6029, 0.7713], ["O", 0.8353, 0.4095, 0.2634], ["O", 0.4514, 0.4795, 0.3649], ["Mg", 0.0819, 0.7111, 0.4401], ["O", 0.4845, 0.7203, 0.4044], ["O", 0.2091, 0.5213, 0.3676], ["Mg", 0.4157, 0.845, 0.399], ["Mg", 0.7115, 0.7538, 0.5797], ["Mg", 0.0076, 0.7324, 0.5619], ["Si", 0.0357, 0.6909, 0.6885], ["O", 0.2943, 0.2539, 0.2911], ["Mg", 0.0313, 0.5559, 0.8556], ["O", 0.0528, 0.4276, 0.4831], ["O", 0.3128, 0.3232, 0.8044], ["Si", 0.1988, 0.8292, 0.3398], ["O", 0.7285, 0.7233, 0.4269], ["O", 0.0987, 0.5286, 0.2809], ["Mg", 0.4124, 0.4529, 0.2933], ["Mg", 0.7063, 0.579, 0.6837], ["Mg", 0.7551, 0.5932, 0.4689], ["O", 0.4147, 0.2711, 0.625], ["Mg", 0.0305, 0.8664, 0.7833], ["O", 0.5292, 0.3573, 0.7172], ["Si", 0.0006, 0.9876, 0.6013], ["Mg", 0.0639, 0.3659, 0.4071], ["O", 0.6497, 0.3333, 0.5513], ["Mg", 0.2395, 0.1386, 0.7843], ["O", 0.8878, 0.3184, 0.5858], ["Mg", 0.6067, 0.9886, 0.5336], ["Mg", 0.0274, 0.2654, 0.5664], ["O", 0.0644, 0.7538, 0.6314], ["O", 0.1633, 0.6982, 0.9017], ["O", 0.1517, 0.8209, 0.7208], ["Mg", 0.8833, 0.0695, 0.3478], ["O", 0.615, 0.5594, 0.5563], ["Mg", 0.9229, 0.3756, 0.7211], ["Mg", 0.8123, 0.1407, 0.6312], ["Si", 0.3868, 0.2554, 0.6861], ["Si", 0.1901, 0.562, 0.5021], ["O", 0.2907, 0.7594, 0.3252], ["Mg", 0.3394, 0.9547, 0.7564], ["O", 0.3891, 0.5713, 0.6337], ["O", 0.6416, 0.7065, 0.2194], ["Mg", 0.0898, 0.9688, 0.5046], ["O", 0.7233, 0.3002, 0.4454], ["O", 0.1279, 0.8248, 0.5029], ["O", 0.9168, 0.3861, 0.3768], ["O", 0.9248, 0.9195, 0.4723], ["O", 0.9129, 0.8431, 0.5729], ["O", 0.6728, 0.7378, 0.3076], ["O", 0.5644, 0.4336, 0.4625], ["O", 0.561, 0.7498, 0.8269], ["Mg", 0.0516, 0.1667, 0.7053], ["O", 0.6613, 0.8347, 0.7391], ["O", 0.8342, 0.839, 0.8065], ["O", 0.0491, 0.0582, 0.7653], ["Mg", 0.3483, 0.5366, 0.4113], ["O", 0.4036, 0.0904, 0.5017], ["O", 0.0402, 0.5492, 0.6844], ["Si", 0.6121, 0.0669, 0.3095], ["Mg", 0.8989, 0.0376, 0.8063], ["O", 0.4989, 0.8822, 0.6687], ["O", 0.1959, 0.1159, 0.4564], ["O", 0.2202, 0.9741, 0.8111], ["O", 0.9349, 0.9173, 0.3681], ["Mg", 0.515, 0.7134, 0.6845], ["Mg", 0.5549, 0.9365, 0.8104], ["O", 0.6738, 0.8568, 0.5294], ["O", 0.8859, 0.387, 0.8813], ["O", 0.0516, 0.2296, 0.3574], ["Mg", 0.191, 0.9512, 0.6615], ["O", 0.3082, 0.3056, 0.5328], ["Si", 0.8103, 0.4208, 0.4021], ["O", 0.6991, 0.4188, 0.3625], ["Mg", 0.9254, 0.3373, 0.3048], ["Mg", 0.4583, 0.4774, 0.5103], ["O", 0.4256, 0.8549, 0.569], ["O", 0.0405, 0.7181, 0.3385], ["Mg", 0.2045, 0.8164, 0.8415], ["O", 0.2324, 0.6845, 0.4619], ["Mg", 0.3693, 0.1269, 0.3098], ["Mg", 0.9881, 0.8525, 0.3102], ["O", 0.8908, 0.6585, 0.7148], ["O", 0.3585, 0.8248, 0.8064], ["O", 0.8428, 0.5785, 0.5346], ["O", 0.0497, 0.1907, 0.5045], ["Mg", 0.7038, 0.2882, 0.6182], ["Mg", 0.597, 0.8166, 0.4611], ["Si", 0.6758, 0.7535, 0.7889], ["O", 0.2407, 0.3535, 0.438], ["O", 0.3636, 0.5961, 0.2825], ["O", 0.1922, 0.5226, 0.8364], ["Si", 0.2357, 0.5938, 0.313], ["O", 0.8081, 0.384, 0.7784], ["O", 0.2761, 0.3057, 0.6913], ["O", 0.1332, 0.365, 0.6238], ["O", 0.8835, 0.9674, 0.2777], ["Mg", 0.3289, 0.8758, 0.5061], ["Mg", 0.8243, 0.8905, 0.6925], ["O", 0.5673, 0.9411, 0.2715], ["O", 0.5534, 0.0209, 0.368], ["O", 0.3161, 0.1068, 0.7129], ["O", 0.6214, 0.08, 0.6017], ["O", 0.3374, 0.563, 0.5098], ["O", 0.9209, 0.0716, 0.5887], ["Mg", 0.6735, 0.0887, 0.4311], ["O", 0.7503, 0.2432, 0.685], ["Mg", 0.6333, 0.2572, 0.7394], ["Mg", 0.5245, 0.3748, 0.392], ["O", 0.0699, 0.3398, 0.7377], ["Mg", 0.5298, 0.7653, 0.2674], ["O", 0.1639, 0.6005, 0.5598], ["Mg", 0.667, 0.3607, 0.2894], ["Mg", 0.4565, 0.4577, 0.7642], ["Si", 0.702, 0.6478, 0.2658], ["Mg", 0.2226, 0.2367, 0.374], ["O", 0.7665, 0.9684, 0.414], ["Mg", 0.3127, 0.3758, 0.6123], ["Si", 0.7079, 0.4908, 0.5692], ["Mg", 0.859, 0.0256, 0.5109], ["Mg", 0.049, 0.4818, 0.6152], ["Mg", 0.2371, 0.4607, 0.6928], ["O", 0.5963, 0.488, 0.2697], ["H", 0.7958, 0.8854, 0.2871], ["H", 0.8652, 0.9994, 0.2463], ["H", 0.6206, 0.661, 0.1869], ["H", 0.2189, 0.2193, 0.2681], ["H", 0.2204, 0.5306, 0.8716], ["H", 0.8769, 0.368, 0.9172], ["H", 0.1209, 0.7191, 0.9291], ["H", 0.0112, 0.2305, 0.8804]]}, "definitions": "The barrier for holes is the channel's valence edge less the insulator's, and that for electrons is the insulator's conduction edge less the channel's. By our own rule, the glass's valence edge passes over one filled level for every 20 anions, which in oxides usually puts it 0.2 to 0.7 eV under the highest, and with nitrogen can put it further. Its conduction edge passes over up to as many empty levels that are spread over fewer than ten atoms.", "run_times": ["r²SCAN and HSE06 on the channel in our DFT code, 2 runs (3 to 12 atoms): 10 to 58 s each on 16 vCPUs (AMD EPYC).", "melt, quench and vibrations of the glass with PET-MAD, 6 runs (132 atoms): 2,830 to 3,625 s each on 4 vCPUs (AMD EPYC).", "r²SCAN relaxation of the glass in our DFT code, 6 runs (132 atoms): 139 to 285 s each on 16 vCPUs (AMD EPYC, Intel Xeon).", "levels of the glass in our DFT code, once with HSE06 and twice with dielectric-dependent PBE0, 6 runs (132 atoms): 309 to 537 s each on 16 vCPUs (AMD EPYC, Intel Xeon).", "melt and quench of the film with PET-MAD, 16 runs (166 atoms): 2,121 to 3,254 s each on 4 vCPUs (AMD EPYC).", "relaxation of the sheet on the film with PET-MAD and D3, 16 runs (202 atoms): 334 to 892 s each on 4 vCPUs (AMD EPYC, Intel Xeon).", "r²SCAN+rVV10 relaxation of the stack in our DFT code, 16 runs (202 atoms): 70 to 158 s each on 16 vCPUs (AMD EPYC, Intel Xeon)."]}